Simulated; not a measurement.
{"formula": "RbCoO2", "space_group": "I-42d", "property": "refractive index and optical absorption", "method": {"name": "r²SCAN+U by independent particles, moved to HSE06's gap, without excitons, local fields, phonons or spin–orbit coupling", "program": "dft", "known_error": "We have no test on magnets, and in our tests on 54 other crystals with direct gaps over 1.2 eV, it missed the refractive index measured below the gap by 3% on average."}, "notes": ["The onsets share the error of HSE06's gap. In our tests on 44 magnetic insulators of 3d metals, HSE06 missed the measured gap, mostly an edge of absorption, by 0.7 eV on average, and was usually too wide.", "Coordinates of k are in the reciprocal axes of the conventional cell.", "The remaining notes are on the crystal's structure and ground state.", "In our tests on oxides, the gap in r²SCAN with a U missed measured ones by 0.5 eV on average, and was about as often too wide as too narrow.", "r²SCAN+U can choose the wrong magnetic order, or give one to a crystal that really has none."], "caution": "Some of these results are doubtful; see the notes after them.", "values": {"refractive_index_at_long_wavelengths": 1.99, "electronic_permittivity": 3.96, "refractive_index_at_589_nm": 2.11, "refractive_index_at_589_nm_by_polarisation": {"across c": 2.12, "along c": 2.07}, "birefringence_at_long_wavelengths": 0.067, "birefringence_at_589_nm": 0.056, "abbe_number": 8.7, "onset_of_direct_absorption_at_1_per_μm_eV": 2.81, "onset_above_band_gap_eV": 0.01, "onset_of_direct_absorption_at_10_per_μm_eV": 3.08, "direct_absorption_at_589_nm_per_μm": 0, "efficiency_of_an_ideal_solar_cell_0.5_μm_thick_by_direct_absorption_percent": 6.0}, "structure": {"cell": {"a": 5.928, "c": 7.31}, "sites": [["Rb", "4a", 0, 0, 0], ["Co", "4b", 0, 0, 0.5], ["O", "8d", 0.3945, 0.25, 0.125]], "relaxed_in": "r²SCAN+U (U = 2.3 eV on Co)", "starting_structure": "a guess, made by putting other elements into another crystal's structure, and relaxing or resizing it with learned potentials"}, "ground_state": {"method": "r²SCAN+U", "program": "dft", "energy_above_hull_meV_per_atom": 0, "magnetic_order": "antiferromagnetic"}, "notes_on_the_results": {"notes": ["Every transition is moved up by 1.47 eV, which makes the least direct gap 2.81 eV, as in HSE06. That is also its band gap.", "The transition across r²SCAN+U's least direct gap, at the zone-boundary point k = (0, 0, 1), is weak: its Kane energy 2|p|²/m is 0.18 eV, as a mean over polarisations (0.00 across c and 0.54 along c). No transition at that point up to 3.0 eV higher has a mean Kane energy of 1 eV.", "Some polarisation reaches 1 per μm at 2.81 eV, and at 2.96 eV all of them do, a spread of 0.15 eV. By axis, it is first reached at 2.93 eV across c and 2.81 eV along c.", "Up to 10 eV, the mean ε₂, smoothed by 0.1 eV, has 6 peaks, of which the lowest in energy and the most prominent are 1.5 at 3.2 eV, 4.2 at 3.8 eV, 4.7 at 4.4 eV and 4.1 at 5.4 eV.", "Sunlight (AM1.5G) offers 3.0 mA/cm² above the band gap of 2.81 eV, of which a film 500 nm thick on a mirror, with no reflection at its front, absorbs 2.6. With only the radiative loss of a perfect absorber with that gap, a film's efficiency would be 6.0%. That is as uncertain as the absorption near the edge.", "The shift exceeds the gap that it corrects, so the strength of the absorption near the edge is uncertain. Where that absorption is strong, the index is uncertain too, even at long wavelengths. In a magnet one shift for all transitions is crude, and those within an ion's own shell, which colour many such crystals, are missing. Its magnetic order, with its orbitals, has less symmetry than the given structure, and so adds to any difference between polarisations. Domains, or warmth, would average that part out.", "The order of its spins splits polarisations that the given structure makes alike, so the spread of the onsets is unsure, and the birefringence may owe something to that order."]}, "run_times": {"this_property": ["HSE06 single point (8 atoms, 4×4×4 k-mesh, spin-polarised): 14 s on 16 vCPUs (AMD EPYC).", "r²SCAN+U single point with independent-particle optics (8 atoms, 300 k-points, 150-point k-mesh for the optics, 75 bands, k·p interpolation between the k-points, spin-polarised): 38 s on 16 vCPUs (Intel Xeon).", "r²SCAN+U single point with independent-particle optics (8 atoms, 300 k-points, 1 k-point for the optics, 22 empty bands, spin-polarised): 66 s on 16 vCPUs (Intel Xeon).", "Together these used 31 vCPU-minutes."]}}